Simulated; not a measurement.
{"formula": "Ca8Rh2Zn", "space_group": "Cm", "property": "orbital make-up of the electronic states", "method": {"name": "r²SCAN, with Löwdin's projections of the states", "program": "our DFT code", "known_error": "In our tests on 61 crystals, our DFT code and VASP agreed within 0.05 eV on a centre and 1 point on a share nine times in ten, but another choice of orbitals often changes a share by 10 to 60% of itself, and typically moves a centre by 0.1 eV, or by 0.3 for an early metal's d and 0.7 for a metal's p."}, "notes": ["Our DFT code projects the states on free atoms' orbitals, made orthogonal by Löwdin's method, and our own script averages over energy, so counts and shares are approximate.", "A shell's centre is the mean energy of the middle 80% of its filled states, over all its element's atoms, and its marks are the means around their 10% and 90% points. Its count includes its share of the bonds, so a formally empty shell has one too.", "In our tests against measurement (in arXiv:1505.05245 and arXiv:2007.11150), r²SCAN put the d states of Zn and Cd 1.6 to 3.2 eV too high.", "Energies are from the Fermi level, and states are counted down to −12 eV, or −17 for Zn 3d. A shell may have gaps between its marks, so its centre is a mean and needn't be a level. Weight in a distant band can pull a mark far out, and the centre too.", "Densities of states are of both spins, and are converged to about 5%, except beside narrow peaks and in dips. Those at the Fermi level are averaged over about 0.1 eV, so beside a steep edge they take in its tail.", "The rest of the states lies in shells that aren't named, such as most elements' outer s, or in no orbital, as between the atoms. Most metals' empty p shells aren't projected on, so their neighbours' counts and shares take in part of that weight.", "The empty d shell of Ca is projected on for the shares, and not for the counts.", "The d shell of Ca is wide enough to take in part of the neighbours' states, so its weight at the Fermi level can be too high."], "structure": {"cell": {"a": 8.883, "b": 13.118, "c": 5.926, "beta": 104.94}, "sites": [["Ca", "2a", 0, 0, 0], ["Ca", "2a", 0.2463, 0, 0.5894], ["Ca", "4b", 0.1196, 0.2638, 0.7888], ["Ca", "4b", 0.3204, 0.3645, 0.3739], ["Ca", "4b", 0.4206, 0.1362, 0.2009], ["Rh", "4b", 0.1215, 0.1858, 0.2916], ["Zn", "2a", 0.6189, 0, 0.9088]], "relaxed_in": "r²SCAN", "starting_structure": "a calculated one from the Alexandria database"}, "values": {"filled_shells": {"Rh 4d": {"electrons_per_atom": 9.1, "centre_eV": -1.89, "lower_mark_eV": -2.2, "upper_mark_eV": -1.5}, "Zn 3d": {"electrons_per_atom": 10.0, "centre_eV": -7.22, "lower_mark_eV": -7.3, "upper_mark_eV": -7.2}}, "states_at_the_fermi_level_per_eV_per_atom": 0.57, "mean_states_per_eV_per_atom_in_ranges_from_the_fermi_level": {"−1.5 to 0 eV": 0.54, "−0.3 to 0 eV": 0.54, "0 to 0.3 eV": 0.72, "0 to 1.5 eV": 0.86}, "shares_at_the_fermi_level_percent": {"Ca 3d": 55, "Rh 4d": 6, "the rest": 39}, "states_at_the_fermi_level_per_eV_per_atom_of_its_element": {"Ca 3d": 0.43, "Rh 4d": 0.19, "Zn 3d": 0.004}}, "ground_state": {"method": "r²SCAN", "program": "our DFT code", "energy_above_hull_meV_per_atom": 68, "magnetic_order": "none"}, "notes_on_the_results": {"notes": ["Within 1.5 eV of the Fermi level the density of states, per eV and atom and averaged over about 0.1 eV, is highest (1.23) at +1.25 eV. Within 1.5 eV of the Fermi level it is lowest (0.42) at −0.80 eV."]}, "run_times": {"this_property": ["Our DFT code, r²SCAN single point with density of states, 2 runs (11 atoms, 150 k-points, 972-point k-mesh for the density of states): 95 s to 2.1 min each on 16 vCPUs (Intel Xeon).", "Of these, the runs added for the analysis of the shells (methods run: r²SCAN) used 25 vCPU-minutes.", "Of these, the runs added for the analysis of the Fermi level (methods run: r²SCAN) used 34 vCPU-minutes.", "A calculation may also rest on runs that weren't added for it."]}}